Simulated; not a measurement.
{"formula": "KCN", "space_group": "Pmmn", "property": "relaxed structure and ground state", "method": {"name": "vdW-DF2", "program": "VASP 6.6.1", "in_general": "The crystal is relaxed with density functional theory in VASP, a plane-wave PAW code, using vdW-DF2, a nonlocal van der Waals functional, with spin. DFT starts from a learned potential's guess (PET-MAD or PET-OMat) where that lies near the starting structure, and from the starting structure too where the guess goes far. A few collinear magnetic orders are tried wherever a moment survives, and the relaxation keeps the starting symmetry unless such an order lowers it. All this is at 0 K, for perfectly ordered crystals, without zero-point energy, spin–orbit coupling or a Hubbard U. VASP gives the energies, forces and stresses, and our own optimiser moves the atoms and the cell, with the stress corrected for the finite cutoff.", "caveats": ["At room temperature it is cubic, with its CN ions oriented at random. This is the ordered orthorhombic form that it takes when cold."]}, "structure": {"origin_choice": 2, "cell": {"a": 4.193, "b": 6.152, "c": 5.338}, "sites": [["K", "2a", 0.25, 0.25, 0.224], ["C", "2b", 0.25, 0.75, 0.3616], ["N", "2b", 0.25, 0.75, 0.1414]], "relaxed_in": "vdW-DF2", "starting_structure": "a calculated one from the Materials Cloud three-dimensional crystals database, as copied in the data set Massive Atomic Diversity", "before_relaxation": {"space_group": "Pmmn", "origin_choice": 2, "cell": {"a": 4.145, "b": 6.061, "c": 5.267}, "sites": [["K", "2a", 0.25, 0.25, 0.2275], ["C", "2b", 0.25, 0.75, 0.3602], ["N", "2b", 0.25, 0.75, 0.1366]]}}, "values": {"volume_Å3_per_atom": 22.95, "density_g_per_cm3": 1.57, "formation_energy_eV_per_atom": -0.551, "band_gap_eV": 5.2, "least_direct_gap_eV": 5.45, "magnetic_order": "none"}, "notes_on_the_results": {"notes": ["Relaxed KCN: space group Pmmn, 6 atoms in the primitive cell, 22.95 Å³ per atom, 1.57 g/cm³", "Neighbours: K has 4 N (2 at 2.86 and 2 at 3.11 Å) and 4 C (2 at 3.05 and 2 at 3.16 Å) [2 more C at 3.76 Å]. C has 1 N at 1.18 Å and 4 K (2 at 3.05 and 2 at 3.16 Å). N has 1 C at 1.18 Å and 4 K (2 at 2.86 and 2 at 3.11 Å).", "Formation energy: −0.551 eV per atom, from bcc K (space group Im-3m), graphite (space group P6_3/mmc) and N₂ molecules.", "Magnetism: no moments survive from a start with parallel spins.", "Band gap (vdW-DF2): 5.20 eV, indirect, from the zone-boundary point k = (0, 0, 0.5) to Γ. The least direct gap is 5.45 eV, at a point near k = (0, 0, 0.24). Here k is in the reciprocal axes of the conventional cell."]}, "run_times": {"this_calculation": ["VASP, vdW-DF2 single point, 2 runs (6 atoms): 26 s (144 k-points) and 83 s (36 k-points, spin-polarised, light settings) on 16 vCPUs.", "The learned potential PET-OMat, finite-difference Hessian to precondition DFT's relaxation (6 atoms): 8 s on 4 vCPUs (AMD EPYC).", "VASP, vdW-DF2 relaxation (6 atoms, 36 k-points, 5 steps): 69 s on 16 vCPUs (AMD EPYC).", "VASP, vdW-DF2 single point with band energies (6 atoms, 72 k-points, bands at 137 k-points): 59 s on 16 vCPUs (Intel Xeon).", "Together these used 64 vCPU-minutes."]}}